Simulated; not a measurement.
{"formula": "YHAt2", "space_group": "P6_3/mmc", "property": "spin–orbit splittings at the band edges", "method": {"name": "r²SCAN with spin–orbit coupling", "program": "dft", "known_error": "In our tests on 11 semiconductors with no atom heavier than tellurium, r²SCAN's split-off energies were typically 5% under the measured ones (in Carrier and Wei, arXiv:cond-mat/0403409), while its gaps are usually too narrow, and its spin splittings have had only one test against measurement (Sakano et al., arXiv:1205.3005)."}, "notes": ["The bands, and so the gap, were made self-consistent with spin–orbit coupling, with no atom moved.", "The crystal has an inversion, which with time reversal keeps every level twofold, so no band's spins are split.", "Coordinates of k are in the reciprocal axes of the conventional cell.", "The remaining notes are on the crystal's structure and ground state.", "Nearly all the compounds of At from which the hull is built are copies of like elements' compounds, so a missing competing phase is likelier than usual.", "Spin–orbit coupling, left out unless a result names it, is strong in At. In our r²SCAN tests it raised four astatides' formation energies by 0.2 eV per At atom, lowered KAtF₄'s by as much, and narrowed the astatides' gaps by up to 0.9 eV.", "The gap in r²SCAN+rVV10 is typically 20 to 30% too narrow, by our tests.", "With spin–orbit coupling a gap in r²SCAN+rVV10 is usually too narrow, so it needn't be nearer the real one than the gap without."], "structure": {"cell": {"a": 4.054, "c": 15.925}, "sites": [["Y", "2b", 0, 0, 0.25], ["H", "2c", "1/3", "2/3", 0.25], ["At", "4f", "1/3", "2/3", 0.6116]], "relaxed_in": "r²SCAN+rVV10", "starting_structure": "a guess, made by putting other elements into another crystal's structure, with its cell estimated from like compounds, by learned potentials and a fit to DFT's volumes"}, "values": {"r²SCAN_gap_without_the_coupling_eV": 2.78, "r²SCAN_gap_with_the_coupling_eV": 2.06, "valence_top_at": "Γ", "conduction_bottom_at": "near k = (0.21, 0.01, 0)", "valence_spin_splitting_meV": 0, "valence_spin_splitting_coefficient_α_eV_Å": 0, "conduction_spin_splitting_meV": 0, "conduction_spin_splitting_coefficient_α_eV_Å": 0}, "ground_state": {"method": "r²SCAN+rVV10", "program": "dft", "energy_above_hull_meV_per_atom": 0, "magnetic_order": "none"}, "notes_on_the_results": {"notes": ["Without the coupling, neither edge is a threefold level that lies clear of the other bands, so no split-off energy is given."]}, "run_times": {"this_property": ["r²SCAN single point, 2 runs (8 atoms): 8 s (243 k-points) and 11 s (72 k-points) on 4 vCPUs (Intel Xeon).", "r²SCAN single point with band energies, 3 runs (8 atoms, 72 k-points): from 7 s (bands at 13 k-points) to 13 s (bands at 47 k-points) on 4 vCPUs (Intel Xeon), summing to 27 s.", "r²SCAN+SOC single point with band energies (8 atoms, 72 k-points, with a search for the band edges over many further k-points): 2.2 min on 16 vCPUs (Intel Xeon).", "Together these used 39 vCPU-minutes."]}}